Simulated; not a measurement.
{"formula": "Ta3Mo7", "space_group": "C2/m", "property": "optical response and colour of a metal", "method": {"name": "r²SCAN", "program": "dft", "known_error": "In our tests on 21 metals, its reflectance near 633 nm missed the measured one by 4 percentage points in the median, but by 19 to 28 in copper, TiN and AuAl₂, and in an earlier test by 38 in VN."}, "notes": ["The spectrum is that of independent particles, without local fields or spin–orbit coupling. The free electrons' damping isn't calculated, but taken as 0.1 eV. The transitions between bands are smeared by 0.1 eV, and their lifetimes, which would smooth peaks and dips, are left out.", "A reflectance is a flat surface's at normal incidence, and the colour is that of its mirror reflection in daylight. They and ε are means over polarisations. The film is free-standing and has that mean ε, and the sunlight is AM1.5G. The sphere is far smaller than the wavelength, and a value for a range is a mean over photon energy.", "The lowest plasmon is taken as the first energy at which ε₁ rises through zero with an ε₂ under 2, or under 5 if that zero is sharp. The strongest peak of energy loss can lie far higher. Over 8 eV ε₁ often grazes zero, so the plasmon can be many eV wide, and another zero could have counted. Its energy hasn't been tested against measurement."], "values": {"unscreened_plasma_energy_of_free_electrons_eV": 7.07, "least_unscreened_plasma_energy_over_polarisations_eV": 6.8, "polarisation_of_plasmon_and_onset": "none, as they are those of the mean ε", "lowest_plasmon_eV": 11.44, "interband_onset_eV": null, "reflectance_percent": {"450 nm": 59, "550 nm": 57, "633 nm": 58, "650 nm": 59}, "permittivity_at_633_nm": {"ε1": -1.4, "ε2": 24}, "interband_ε2": {"0.5 eV": 32, "0.75 eV": 33, "1 eV": 35, "1.25 eV": 37, "1.5 eV": 34, "2 eV": 23, "3 eV": 20, "5 eV": 19}, "plasmonic_quality_−ε1/ε2_at_633_nm": 0.06, "colour_CIELAB": {"L*": 80, "a*": 0, "b*": -1, "C*": 1}, "sunlight_absorbed_by_an_opaque_piece_percent": 34, "daylight_through_a_10_nm_film_percent": 17, "width_of_hyperbolic_range_eV": 0.0, "absorption_of_a_small_sphere_in_water_um2_per_um3": {"400 to 700 nm": 11, "700 to 1350 nm": 3.8}, "mean_interband_ε2_from_800_to_2500_nm": 34}, "structure": {"cell": {"a": 13.54, "b": 4.513, "c": 5.523, "beta": 105.79}, "sites": [["Ta", "2a", 0, 0, 0], ["Ta", "4i", 0.1993, 0, 0.8023], ["Mo", "2c", 0, 0, 0.5], ["Mo", "4i", 0.1998, 0, 0.3035], ["Mo", "4i", 0.3994, 0, 0.6006], ["Mo", "4i", 0.4014, 0, 0.1027]], "relaxed_in": "r²SCAN", "starting_structure": "a calculated one from the Alexandria database"}, "ground_state": {"method": "r²SCAN", "program": "dft", "energy_above_hull_meV_per_atom": 21, "magnetic_order": "none"}, "notes_on_the_results": {"notes": ["The free electrons' plasma energy is 7.07 eV (7.2 at 33° from a, 7.1 along b and 6.8 at 18° from c). The mean ε₁ first rises through zero at 2.04 eV, but with an ε₂ of 24 that is too damped to count as a plasmon. The lowest zero that is sharp, or has little loss, is the plasmon at 11.44 eV.", "The mean ε₂ of the transitions between bands is already over 1 at 0.3 eV, the lowest energy that is looked at, so no onset is given. A clear window, in which it stays under 1 just above the plasmon, is looked for only where the plasmon lies under 5 eV.", "The absorption of a small sphere of it in water has no strong, clear peak between 0.5 and 5 eV, but rises to 27 μm² per μm³ by 5 eV. The sphere's plasmon needs ε₁ near −3.5 and a small ε₂.", "From 3.23 eV to 3.37 eV, ε₁ is negative for one polarisation and positive for another, and that is the widest of several such stretches. But to count as hyperbolic it has to be larger in size than ε₂ in both, and no such range is 0.05 eV wide. Within that stretch it comes nearest at 3.29 eV, where ε is −0.53 + 19i nearly perpendicular to the bc plane and 0.46 + 19i along b.", "The remaining notes are on the crystal's structure and ground state.", "Another structure of this formula, one from our own calculations in space group Amm2, lies 19 meV per atom below the crystal."]}, "run_times": {"this_property": ["r²SCAN single point with independent-particle optics (10 atoms, 392 k-points, 196-point k-mesh for the optics, 169 bands, k·p interpolation between the k-points): 75 s on 16 vCPUs (AMD EPYC)."]}}